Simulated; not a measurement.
{"formula": "Rh2SnBi", "space_group": "P-6m2", "property": "orbital make-up of the electronic states", "method": {"name": "r²SCAN, with Löwdin's projections of the states", "program": "our DFT code", "known_error": "In our tests on 61 crystals, our DFT code and VASP agreed within 0.05 eV on a centre and 1 point on a share nine times in ten, but another choice of orbitals often changes a share by 10 to 60% of itself, and typically moves a centre by 0.1 eV, or by 0.3 for an early metal's d and 0.7 for a metal's p."}, "notes": ["Our DFT code projects the states on free atoms' orbitals, made orthogonal by Löwdin's method, and our own script averages over energy, so counts and shares are approximate.", "A shell's centre is the mean energy of the middle 80% of its filled states, over all its element's atoms, and its marks are the means around their 10% and 90% points. Its count includes its share of the bonds, so a formally empty shell has one too.", "Energies are from the Fermi level, and states are counted down to −12 eV, or −17 for Sn 5s, Sn 5p, Bi 6s and Bi 6p. A shell may have gaps between its marks, so its centre is a mean and needn't be a level. Weight in a distant band can pull a mark far out, and the centre too.", "Densities of states are of both spins, and are converged to about 5%, except beside narrow peaks and in dips. Those at the Fermi level are averaged over about 0.1 eV, so beside a steep edge they take in its tail.", "The rest of the states lies in shells that aren't named, such as most elements' outer s, or in no orbital, as between the atoms. Most metals' empty p shells aren't projected on, so their neighbours' counts and shares take in part of that weight.", "These states are calculated without spin–orbit coupling, which would split Bi 6p and Sn 5p."], "values": {"filled_shells": {"Rh 4d": {"electrons_per_atom": 8.5, "centre_eV": -2.45, "lower_mark_eV": -4.4, "upper_mark_eV": -1.0}, "Sn 5s": {"electrons_per_atom": 1.4, "centre_eV": -7.74, "lower_mark_eV": -8.6, "upper_mark_eV": -3.8}, "Sn 5p": {"electrons_per_atom": 2.4, "centre_eV": -3.26, "lower_mark_eV": -5.9, "upper_mark_eV": -1.0}, "Bi 6s": {"electrons_per_atom": 1.7, "centre_eV": -11.53, "lower_mark_eV": -12.3, "upper_mark_eV": -6.7}, "Bi 6p": {"electrons_per_atom": 3.0, "centre_eV": -3.71, "lower_mark_eV": -5.8, "upper_mark_eV": -1.1}}, "states_at_the_fermi_level_per_eV_per_atom": 0.45, "mean_states_per_eV_per_atom_in_ranges_from_the_fermi_level": {"−1.5 to 0 eV": 0.8, "−0.3 to 0 eV": 0.47, "0 to 0.3 eV": 0.46, "0 to 1.5 eV": 0.45}, "shares_at_the_fermi_level_percent": {"Rh 4d": 52, "Bi 6p": 21, "Sn 5p": 17, "Bi 6s": 3, "Sn 5s": 3, "the rest": 5}, "states_at_the_fermi_level_per_eV_per_atom_of_its_element": {"Rh 4d": 0.47, "Sn 5s": 0.045, "Sn 5p": 0.3, "Bi 6s": 0.048, "Bi 6p": 0.38}}, "structure": {"cell": {"a": 4.036, "c": 5.676}, "sites": [["Rh", "2g", 0, 0, 0.2446], ["Sn", "1c", "1/3", "2/3", 0], ["Bi", "1f", "2/3", "1/3", 0.5]], "relaxed_in": "r²SCAN", "starting_structure": "a calculated one, made by putting other elements into a structure from the Materials Project or the Crystallography Open Database and relaxing it with the learned potential PET-OMat"}, "ground_state": {"method": "r²SCAN", "program": "our DFT code", "energy_above_hull_meV_per_atom": 17, "magnetic_order": "none"}, "notes_on_the_results": {"notes": ["Within 1.5 eV of the Fermi level the density of states, per eV and atom and averaged over about 0.1 eV, is highest (1.73) at −1.15 eV. Within 1.5 eV of the Fermi level it is lowest (0.40) at +1.10 eV.", "The remaining notes are on the crystal's structure and ground state.", "The crystal lies 17 meV per atom above another structure of this formula, one from OQMD in space group P2_1/c."]}, "run_times": {"this_property": ["Our DFT code, r²SCAN single point with density of states (4 atoms, 600 k-points, 4,332-point k-mesh for the density of states): 26 s on 4 vCPUs (AMD EPYC)."]}}